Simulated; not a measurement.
{"formula": "MnCr2RuO8", "space_group": "Cmmm", "property": "Bader charges", "method": {"name": "r²SCAN+U (U = 1.7 eV on Mn and 1 eV on Cr), with Bader's analysis of the density", "program": "our DFT code", "known_error": "In our tests on over 100 crystals, our DFT code's and VASP's mean charges of an element differed by 0.01 e in the median, and by about 0.3 e at most, in perchlorates, where our DFT code's match a calculation with all the electrons."}, "notes": ["Sites are numbered by element in the order of the structure's list, and are given only where an element's atoms differ by 0.05 e or more.", "A Bader charge is not an oxidation state: in a salt it's usually smaller, and in an alloy it also counts how the atoms share the space.", "Our own script averages the atoms' charges, and gives any maximum of the density on a bond between two like atoms of a non-metal or metalloid to those atoms.", "Electrons between the atoms, as in an electride, count as an atom's unless the density has a maximum there.", "The remaining notes are on the crystal's structure and ground state.", "r²SCAN+U can choose the wrong magnetic order, or give one to a crystal that really has none."], "caution": "The crystal's structure or ground state is in some doubt; see the notes after the results.", "values": {"mean_charges_e": {"Mn": 2.04, "Cr": 2.03, "Ru": 2.09, "O": -1.02}, "charges_of_unlike_sites_e": {"O1": -1.07, "O2": -1.02, "O3": -1.01}, "mean_basin_volumes_Å3": {"Mn": 6.7, "Cr": 7.1, "Ru": 9.8, "O": 10.8}}, "structure": {"cell": {"a": 6.279, "b": 6.354, "c": 5.885}, "sites": [["Mn", "2a", 0, 0, 0], ["Cr", "4l", 0, 0.5, 0.2451], ["Ru", "2d", 0, 0, 0.5], ["O", "4g", 0.3025, 0, 0], ["O", "4h", 0.306, 0, 0.5], ["O", "8n", 0, 0.1949, 0.2464]], "relaxed_in": "r²SCAN+U (U = 1.7 eV on Mn and 1 eV on Cr)", "starting_structure": "a calculated one from the Alexandria database"}, "ground_state": {"method": "r²SCAN+U", "program": "our DFT code", "energy_above_hull_meV_per_atom": 17, "magnetic_order": "antiferromagnetic", "kind_of_order_is_decided_in_this_method": false}, "notes_on_the_results": {"notes": ["The remaining notes are on the crystal's structure and ground state.", "The magnetic order is undecided, since the lowest states are too close to rank with confidence.", "The crystal comes out as a metal with its U, which suits insulators: a U favours moments, and an order of charges or orbitals that would open a gap can be missed.", "The ground state leaves out spin–orbit coupling, which is strong on Ru, and can change or remove the moments, and with them the order and any gap."]}, "run_times": {"this_property": ["Our DFT code, r²SCAN+U single point with Bader charges (24 atoms, 392 k-points, spin-polarised): 67 s on 16 vCPUs (AMD EPYC)."]}}